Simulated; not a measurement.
{"title": "First ligand exchange, on amorphous InGaZnO₄ with 6.9 OH per nm²: SnBr₄ binds at O–H and loses Br as HBr", "sort": "first ligand exchange", "process": "Steps of this sort occur in a precursor's half-cycle of atomic layer deposition. These molecules and this surface are one of many combinations that were calculated for comparison, and need not be a working process.", "equation": "O–H* + SnBr₄ → O–SnBr₃* + HBr", "notation": "A star marks what is bound to the surface.", "surface": "amorphous InGaZnO₄ with 6.9 OH per nm²", "molecules": ["SnBr₄, tin tetrabromide", "HBr, hydrogen bromide"], "series": [{"series": "on several surfaces: SnBr₄ binds at X–H and loses Br as HBr", "what_changes": "the surface", "here": "amorphous InGaZnO₄ with 6.9 OH per nm²"}, {"series": "on amorphous InGaZnO₄ with 6.9 OH per nm²: SnL₄ binds at O–H and loses L as HL", "what_changes": "the ligand L", "here": "Br"}], "method": {"slab": "The slab was cut from a glass that the learned potential PET-MAD-S 1.6 quenched from the melt, and that r²SCAN+rVV10 relaxed to zero stress. Its lower part is held, and carries three split water molecules. That potential placed the water, and annealed the slab, and r²SCAN+rVV10 then chose among several forms. This is one patch of 1.2 nm² of one glass, whose sites differ from each other and from other patches'. For this record DFT relaxed all but the 49 held atoms of the slab's 105 (Ga₁₂In₁₂Zn₁₂H₁₄O₅₅), in a periodic cell of 10.83 by 10.76 Å at 88° (1.16 nm²) that is 27.5 Å high. Any DFT that went into making the slab beforehand, as for its lattice constants, was done in our DFT code, another plane-wave PAW code.", "dft": "Plane-wave PAW DFT in VASP 6.6.1, with a cutoff of 500 eV, the Γ point alone, Gaussian smearing of 0.01 eV and a dipole correction. Each gas is one molecule in a box, at the same cutoff. The PAW datasets are VASP's Br_GW, Ga_d, H_GW, In_d, O_GW_new, Sn_d and Zn_GW, whose projectors are applied in real space on slabs. Structures were converged on r²SCAN+rVV10's own forces, to 0.03 eV/Å unless a doubt says otherwise, by our optimiser, in which a learned potential only chooses the next point. Each energy is then a single point from a fresh start, with its total moment held at a whole number. Where a closed shell on a slab had orbitals that polarise easily, or a narrow gap, a start with opposed moments was tried too, and a triplet if that won, if the gap was narrow or, in r²SCAN+rVV10, if one atom had filled and empty levels close together. A molecule with a small gap was tried at other total moments. Other methods began from r²SCAN+rVV10's moments, and on a slab kept an open shell's total. The lowest state is given, and that search can miss a lower one. The values in HSE06-D3(BJ), rev-vdW-DF2 and RPBE are such single points on r²SCAN+rVV10's structures, and not those methods' own minima or saddles. RPBE has no dispersion term, so can put a state that dispersion binds, as it does a large adsorbed molecule, far too high. Short launches in RPBE start each run, seed its spins, and print the charges of r²SCAN+rVV10's orbitals, which they then hold still. Their energies and forces, of which VASP can warn, aren't used.", "search": "Paths were searched with the potential PET-MAD (PET-MAD-S 1.6, learned from r²SCAN without spin), with D3(BJ) added. From 32 choices of reacting atoms it relaxed 224 poses with the bonds half made, tried to climb from 33 of them to saddles, and drove the bonds from 20 other starts, and found 14 paths, repeats included. The choices were of these sorts: at an OH bonded to one Ga, with that group's own hydrogen; at an OH bonded to two Zn, with that group's own hydrogen; at an OH bonded to one Ga and one In, with that group's own hydrogen; at an OH bonded to one Ga, with the proton of a neighbour, an OH bonded to one Ga; at an OH bonded to two Zn, with the proton of a neighbour, an OH bonded to one In and one Zn; at an OH bonded to one Ga, with the proton of a neighbour, an OH bonded to two Zn; at an OH bonded to one Ga and one In, with the proton of a neighbour, an OH bonded to one Ga and one In; at an OH bonded to one Ga and one In, with that group's own hydrogen, from a start that also touches an OH bonded to two Zn; and 3 more. A second learned potential made 177 further searches for saddles and relaxed 200 poses of the adsorbed gas. 4 of the lowest paths were then tried in DFT. The record gives one that runs downhill from the gas if there is one, and otherwise the lowest, preferring those without side reactions. A lower path, or another reaction altogether, may exist. Any barrier between the gas and the path's start wasn't searched for in DFT.", "zero_point_terms": "They are harmonic, from the vibrations of 12 atoms at and around the reacting bonds, with all the others held. Each is for r²SCAN+rVV10's own states, and needn't suit a method whose value is between others. DFT's are from central differences of 0.03 Å, which soften the turning of an X–H, so that a free H₂'s or HF's reads up to about 200i cm⁻¹. "}, "known_errors": ["This sort of step missed our check against measurements. Against 4 measured apparent activation energies, of silanes with silica's OH and of water with Al–CH₃, with zero-point terms added, r²SCAN+rVV10 was off by 0.27 eV on average (31% of their mean size), and too low in 2. On the same structures the error was 0.26 eV (30%) in HSE06-D3(BJ), 0.28 eV (33%) in rev-vdW-DF2, 0.48 eV (56%) in RPBE. Of 5 differences over 0.3 eV between those cases, r²SCAN+rVV10 had the right sign in 3, and was off by 0.45 eV (55%) on average. One reference was measured in supercritical CO₂, and one is our slope through two measured rates. No barrier of a metal precursor, or on a nitride, was checked. As a rough test of energies, one molecule's ligand exchanges in r²SCAN+rVV10 released this share of a whole cycle's measured heat, which includes the film's condensation: 72% for Al₂O₃. These checks, and any counts of repeated searches, are from calculations in our DFT code, another code. On our DFT code's structures for 81 cases, VASP's barriers and energies differed from that code's by a mean 0.016 eV in r²SCAN+rVV10 (1.4% of their mean size), by 0.009 eV or less in HSE06-D3(BJ) and RPBE (under 1%), and by 0.031 eV in rev-vdW-DF2 (3%). In the 38 quickest of 64 cases that were repeated whole, r²SCAN+rVV10's values differed by a median 0.013 eV (1%). But three of those searches ended with another path or site, and had values up to fourfold, or 1.5 eV, apart.", "In 97 random steps of this kind, searched with one potential, a second search with twice the tries found a path more than 0.1 eV lower, or one with no barrier, in 16, where barriers averaged 0.9 eV. Three slower ones hadn't ended, and neither search can find a mechanism that wasn't among its routes.", "In our DFT code, a finer k-mesh moved barriers and reaction energies by under 0.01 eV on average (under 1%), and by 0.17 eV at most.", "Energies are electronic ones, extrapolated to no smearing, with no zero-point, thermal or entropy terms and no spin–orbit coupling. They hold for this slab and coverage, and the slab's size wasn't varied for this case."], "doubts": ["Some of these results are doubtful; see the notes after them."], "reacting_bonds": {"site_and_mechanism": "at an OH bonded to one Ga and one In, with that group's own hydrogen, from a start that also touches an O atom bonded to two Ga and one Zn", "bonds_to_form": ["H96–Br107", "Sn106–O82"], "bonds_to_break": ["O82–H96"], "pairs_that_the_search_drew_together": ["Sn106–O69"], "bonds_free_to_break_or_stay": ["Sn106–Br107"]}, "outcome": "No saddle was found. The path rose to a shallow minimum 0.89 eV above its start. So as far as it was followed, the step needs only the rise to the products apart. The rest of the way to the gas wasn't calculated.", "values": [{"quantity": "rise with no saddle", "definition": "The energy of the products apart less that of the adsorbed complex. r²SCAN+rVV10 found no saddle on the way. The other methods didn't test for one.", "eV": {"r²SCAN+rVV10": 1.33, "HSE06-D3(BJ)": 1.34, "rev-vdW-DF2": 1.17, "RPBE": 0.63}, "agreement": "The slab's 3 methods with dispersion span 0.17 eV, or 13% of r²SCAN+rVV10's value.", "zero_point_term_to_add_eV": {"r²SCAN+rVV10": -0.15}}, {"quantity": "largest rise", "definition": "Each method's own largest rise from one state to a later one, between the reactants and the products, among the states that it calculated. In r²SCAN+rVV10 it's from the adsorbed complex to the products apart.", "eV": {"r²SCAN+rVV10": 1.33, "HSE06-D3(BJ)": 1.34, "rev-vdW-DF2": 1.17, "RPBE": 0.75}, "agreement": "The slab's 3 methods with dispersion span 0.17 eV, or 13% of r²SCAN+rVV10's value.", "zero_point_term_to_add_eV": {"r²SCAN+rVV10": -0.15}}, {"quantity": "adsorption energy", "definition": "The energy of the adsorbed complex less that of the reactants apart. It's negative where the gas binds, before it reacts. Only places near the reacting sites were searched.", "eV": {"r²SCAN+rVV10": -1.84, "HSE06-D3(BJ)": -1.89, "rev-vdW-DF2": -1.45, "RPBE": 0.12}, "agreement": "The slab's 3 methods with dispersion agree on the sign, and span 0.44 eV, or 24% of r²SCAN+rVV10's value. RPBE, without dispersion, has the opposite sign to r²SCAN+rVV10.", "zero_point_term_to_add_eV": {"r²SCAN+rVV10": 0.02}}, {"quantity": "reaction energy", "definition": "The energy of the products apart less that of the reactants apart. It's negative where the step releases energy. The surface after was relaxed from this path's end, and may not be in its lowest form.", "eV": {"r²SCAN+rVV10": -0.51, "HSE06-D3(BJ)": -0.54, "rev-vdW-DF2": -0.28, "RPBE": 0.75}, "agreement": "The slab's 3 methods with dispersion agree on the sign, and span 0.26 eV, or 51% of r²SCAN+rVV10's value. RPBE, without dispersion, has the opposite sign to r²SCAN+rVV10.", "zero_point_term_to_add_eV": {"r²SCAN+rVV10": -0.13}}, {"quantity": "reaction energy to the lowest product found", "definition": "The same equation's energy, to the lowest product of a separate search over sites and conformers, which a learned potential proposed and DFT relaxed. No path to that product was calculated. This case's series take this value. Its route or site, before it relaxed: with the Sn set on three O of the face's, in a search over the places beside its anchor. In it O82 is bonded to Ga84, In63 and Sn106; Sn106 is bonded to O69, O82, O79, Br107, Br109 and Br110. The surface has also rebuilt (O42–Ga81, Ga58–O67 and Ga65–O66 formed, and O69–Ga81 and O79–Ga84 parted), which the value includes. It's the lower of the two in r²SCAN+rVV10, but in RPBE the product of the plain reaction energy lies lower.", "eV": {"r²SCAN+rVV10": -0.67, "HSE06-D3(BJ)": -0.59, "rev-vdW-DF2": -0.35, "RPBE": 1.12}, "agreement": "The slab's 3 methods with dispersion agree on the sign, and span 0.32 eV, or 48% of r²SCAN+rVV10's value. RPBE, without dispersion, has the opposite sign to r²SCAN+rVV10."}, {"quantity": "reaction energy before anything leaves", "definition": "The energy of the path's end less that of the reactants apart.", "eV": {"r²SCAN+rVV10": -0.92, "HSE06-D3(BJ)": -1.01, "rev-vdW-DF2": -0.67, "RPBE": 0.75}, "agreement": "The slab's 3 methods with dispersion agree on the sign, and span 0.34 eV, or 37% of r²SCAN+rVV10's value. RPBE, without dispersion, has the opposite sign to r²SCAN+rVV10.", "zero_point_term_to_add_eV": {"r²SCAN+rVV10": -0.1}}, {"quantity": "desorption energy of what leaves", "definition": "The energy of the products apart less that of the path's end. It includes the surface's relaxation afterwards, and no barrier to it was searched for.", "eV": {"r²SCAN+rVV10": 0.41, "HSE06-D3(BJ)": 0.47, "rev-vdW-DF2": 0.39, "RPBE": -0.01}, "agreement": "The slab's 3 methods with dispersion agree on the sign, and span 0.08 eV, or 20% of r²SCAN+rVV10's value.", "zero_point_term_to_add_eV": {"r²SCAN+rVV10": -0.03}}], "notes": ["HSE06-D3(BJ)'s exact exchange is on VASP's coarser grid (PRECFOCK = Fast). "], "states": {"about": "All of these are r²SCAN+rVV10's, unless a key names another method. An atom's number is its place in the cell, and a bonded neighbour is any atom within about 1.3 times the sum of the covalent radii, which at a saddle can be a mere contact. Energies count from the surface before the step, with any arriving gas far away. Stiff vibrations are the harmonic ones above 1300 cm⁻¹, of the atoms around the reacting bonds alone. A slab's gap and edges are those of the whole thin slab at its k-points, surface states and underside included, so they aren't the material's own. Where a molecule has no bound empty level, its LUMO is a state of its box. The dipole is the whole cell's, and is positive where its positive end is on top. Bader's charges are from VASP's smooth valence density, in basins that critic2 found, and in tests lay up to 0.23 e from those of our DFT code (about 6% of Si's, and 10% of H's). ", "in_order": [{"state": "the surface before the step", "is": "a minimum", "lengths_Å": {"O82–H96": 0.96}, "stiff_vibrations_per_cm": [3811], "bonded_neighbours_Å": {"O69": "Zn73 1.88, Ga81 1.91, Ga84 1.94", "O82": "H96 0.96, Ga84 1.95, In63 2.11", "H96": "O82 0.96"}, "bader_charges_e": {"O69": -1.25, "O82": -1.3, "H96": 0.66}, "gap_eV": {"r²SCAN+rVV10": 1.87, "HSE06-D3(BJ)": 3.01}, "band_edges_from_the_vacuum_eV": {"r²SCAN+rVV10": {"highest_filled": -5.86, "lowest_empty": -3.99}, "HSE06-D3(BJ)": {"highest_filled": -6.69, "lowest_empty": -3.68}}, "dipole_e_Å": -0.34}, {"state": "the arriving gas", "is": "a molecule of SnBr₄", "lengths_Å": {"Sn106–Br107": 2.45}, "bonded_neighbours_Å": {"Sn106": "Br108 2.45, Br107 2.45, Br109 2.45, Br110 2.45", "Br107": "Sn106 2.45"}, "bader_charges_e": {"Sn106": 1.71, "Br107": -0.43}, "homo_lumo_gap_eV": {"r²SCAN+rVV10": 3.81, "HSE06-D3(BJ)": 4.63}}, {"state": "the adsorbed complex", "is": "a minimum off the path, the lowest that was found with the gas whole and none of the step's bonds parted, which may lie at another site", "energy_eV": -1.84, "lengths_Å": {"Sn106–Br107": 2.52, "Sn106–O66": 2.17, "Sn106–O97": 2.23}, "stiff_vibrations_per_cm": [3816], "bonded_neighbours_Å": {"O66": "H102 0.97, Ga81 1.86, Sn106 2.17", "O97": "H98 0.97, Ga83 1.88, Sn106 2.23", "Sn106": "O66 2.17, O97 2.23, Br107 2.52, Br109 2.55, Br110 2.57, Br108 2.63", "Br107": "Sn106 2.52"}, "bader_charges_e": {"O66": -1.28, "O97": -1.3, "Sn106": 2.0, "Br107": -0.5, "sum over the atoms from the gas": -0.1}, "gap_eV": {"r²SCAN+rVV10": 1.79, "HSE06-D3(BJ)": 2.94}, "dipole_e_Å": -0.91, "other_bonds_since_the_reactants": "O66–Sn106 and O97–Sn106 formed"}, {"state": "the path's start", "is": "a minimum", "energy_eV": -1.81, "lengths_Å": {"H96–Br107": 2.45, "Sn106–O82": 2.29, "O82–H96": 0.99, "Sn106–O69": 1.97, "Sn106–Br107": 4.75}, "other_bonds_since_the_reactants": "O42–Ga81 and Ga70–Br107 formed, and O42–Zn48 and O69–Ga81 parted"}, {"state": "the path's end", "is": "a minimum", "energy_eV": -0.92, "lengths_Å": {"H96–Br107": 1.46, "Sn106–O82": 2.06, "O82–H96": 3.25, "Sn106–O69": 2.0, "Sn106–Br107": 4.9}, "stiff_vibrations_per_cm": [2195], "bonded_neighbours_Å": {"O69": "Zn73 1.88, Ga84 1.94, Sn106 2.00", "O82": "Ga84 1.93, Sn106 2.06, In63 2.07", "H96": "Br107 1.46", "Sn106": "O69 2.00, O82 2.06, Br109 2.53, Br108 2.53, Br110 2.55", "Br107": "H96 1.46"}, "bader_charges_e": {"O69": -1.26, "O82": -1.28, "H96": 0.2, "Sn106": 2.05, "Br107": -0.21}, "gap_eV": {"r²SCAN+rVV10": 1.71, "HSE06-D3(BJ)": 2.82}, "dipole_e_Å": -1.08, "other_bonds_since_the_reactants": "O42–Ga81 formed, and O42–Zn48 and O69–Ga81 parted"}, {"state": "the surface after the step", "is": "a minimum", "lengths_Å": {"Sn106–O82": 2.08, "Sn106–O69": 2.0}, "bonded_neighbours_Å": {"O69": "Zn73 1.87, Ga84 1.93, Sn106 2.00", "O82": "Ga84 1.93, Sn106 2.08, In63 2.09", "Sn106": "O69 2.00, O82 2.08, Br109 2.46, Br110 2.55, Br108 2.60"}, "bader_charges_e": {"O69": -1.25, "O82": -1.28, "Sn106": 2.05}, "gap_eV": {"r²SCAN+rVV10": 1.74, "HSE06-D3(BJ)": 2.84}, "band_edges_from_the_vacuum_eV": {"r²SCAN+rVV10": {"highest_filled": -6.83, "lowest_empty": -5.09}, "HSE06-D3(BJ)": {"highest_filled": -7.64, "lowest_empty": -4.8}}, "dipole_e_Å": -1.08, "other_bonds_since_the_reactants": "O42–Ga81 formed, and O42–Zn48 and O69–Ga81 parted"}, {"state": "the leaving gas", "is": "a molecule of HBr", "lengths_Å": {"H96–Br107": 1.42}, "stiff_vibrations_per_cm": [2645], "bonded_neighbours_Å": {"H96": "Br107 1.42", "Br107": "H96 1.42"}, "bader_charges_e": {"H96": 0.13, "Br107": -0.13}, "homo_lumo_gap_eV": {"r²SCAN+rVV10": 6.78, "HSE06-D3(BJ)": 7.31}}]}, "structures": {"about": "Positions in Å of the reacting groups and the atoms that hold them, with the vacuum along +z. The slab is periodic in its plane, so two bonded atoms may be printed a cell apart. The minima and saddles are r²SCAN+rVV10's.", "the path's start": "In63 12.30 2.58 16.11; O69 10.81 6.68 16.91; Ga70 8.45 3.21 15.36; Zn73 10.04 8.30 16.27; O82 11.39 4.16 17.35; Ga84 10.91 5.41 15.49; H96 10.53 3.80 17.66; Sn106 11.71 6.08 18.56; Br107 8.24 2.92 17.80; Br108 11.80 8.47 19.44; Br109 10.60 4.97 20.45; Br110 14.17 5.77 18.33", "the path's end": "In63 12.39 2.60 16.14; O69 10.71 6.63 17.02; Ga70 8.46 3.23 15.10; Zn73 10.03 8.28 16.42; O82 11.64 4.26 17.13; Ga84 10.96 5.29 15.64; H96 9.02 3.24 18.74; Sn106 11.67 5.76 18.54; Br107 7.84 2.74 18.05; Br108 11.41 7.83 19.97; Br109 10.59 4.16 20.18; Br110 14.21 5.84 18.49"}, "notes_on_the_results": {"doubts": ["Off the path, the search met a minimum at -1.92 eV in r²SCAN+rVV10, in which bonds have already changed (Sn106–Br107 parted). So there may be an easier way, and no value counts from it.", "The path's start is a minimum at -1.81 eV in r²SCAN+rVV10, in which Sn106–Br107 parted already. No saddle was located for that, and the path covers only the way on from there.", "By the path's start, O42–Zn48 parted too. The equation doesn't show that, and the energies include it."]}, "run_times": ["search for the step's paths with the learned potential PET-MAD and D3(BJ) (110 atoms): 4,749 s on 16 vCPUs (AMD EPYC).", "first guesses at the step's saddles with the learned potential PET-MAD and D3(BJ) (110 atoms): 405 s on 16 vCPUs (AMD EPYC).", "searches for saddles and their ends with a learned potential, and not DFT, 3 runs (110 atoms): 31 to 346 s each on one shared H100.", "turning groups about their bonds, with no energies: 3 s on 4 vCPUs (AMD EPYC).", "relaxations with a learned potential, and not DFT, 2 runs (108 to 110 atoms): 29 to 36 s each on one shared H100.", "checks of the proposed structures with the learned potential PET-MAD and D3(BJ), 2 runs (110 atoms): 40 to 422 s each on 8 vCPUs (AMD EPYC).", "r²SCAN+rVV10 relaxation in VASP, with the learned potential PET-MAD choosing the steps, 12 runs (105 to 110 atoms): 822 to 3,091 s each on 32 vCPUs (AMD EPYC, Intel Xeon).", "r²SCAN+rVV10 single point in VASP, after a rough start in RPBE, 14 runs (105 to 110 atoms): 664 to 1,464 s each on 32 vCPUs (AMD EPYC, Intel Xeon).", "r²SCAN+rVV10 relaxation of a molecule in VASP, with the learned potential PET-MAD choosing the steps, 2 runs (2 to 5 atoms): 51 to 158 s each on 8 vCPUs (AMD EPYC).", "r²SCAN+rVV10 single point of a molecule in VASP, after a rough start in RPBE, 2 runs (2 to 5 atoms): 87 to 812 s each on 8 vCPUs (AMD EPYC).", "r²SCAN+rVV10 search for saddles and their ends in VASP, with the learned potential PET-MAD choosing the steps (110 atoms): 31,707 s on 32 vCPUs (AMD EPYC).", "search for the lowest product with the learned potential PET-MAD and D3(BJ) (110 atoms): 663 s on 16 vCPUs (AMD EPYC).", "relaxations with the learned potential PET-MAD and D3(BJ) (108 atoms): 124 s on 16 vCPUs (Intel Xeon).", "rev-vdW-DF2 single point in VASP, after a rough start in RPBE, 5 runs (105 to 110 atoms): 678 to 1,971 s each on 16 vCPUs (AMD EPYC, Intel Xeon).", "RPBE single point in VASP, after a rough start in RPBE, 5 runs (105 to 110 atoms): 319 to 589 s each on 16 vCPUs (AMD EPYC).", "HSE06-D3(BJ) single point in VASP, after a rough start in RPBE, 5 runs (105 to 110 atoms): 1,147 to 10,044 s each on 32 vCPUs (AMD EPYC, Intel Xeon).", "rev-vdW-DF2 single point of a molecule in VASP, after a rough start in RPBE, 2 runs (2 to 5 atoms): 34 to 2,352 s each on 8 vCPUs (Intel Xeon).", "RPBE single point of a molecule in VASP, after a rough start in RPBE, 2 runs (2 to 5 atoms): 12 to 290 s each on 8 vCPUs (Intel Xeon).", "HSE06-D3(BJ) single point of a molecule in VASP, after a rough start in RPBE, 2 runs (2 to 5 atoms): 20 to 34 s each on 8 vCPUs (Intel Xeon).", "r²SCAN+rVV10 force constants by finite differences in VASP, 4 runs (105 to 110 atoms): 9,523 to 15,307 s each on 32 vCPUs (AMD EPYC).", "r²SCAN+rVV10 force constants by finite differences in VASP, 2 runs (2 to 5 atoms): 268 to 1,155 s each on 8 vCPUs (Intel Xeon)."]}